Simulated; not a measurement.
{"formula": "LaAg2CuF8", "space_group": "P-1", "property": "magnetic ground state among collinear orders", "method": {"name": "r²SCAN", "program": "dft", "known_error": "On oxides and halides that come out as metals without a U in our tests, it told rightly whether a magnet has a net moment or is an antiferromagnet in 25 of 44, and gave moments to 32 of 38 that have no magnetic order. Its competing phases and elements may have used any of our builds. Put on one zero, their energies agreed within 0.13 meV per atom in nine of ten, but about one magnetic run in fifty ended in another state."}, "notes": ["The moments are spins alone, and a site's is that within a sphere whose radius is about 0.4 of its atom's shortest bond.", "A label such as F1 counts that element's sites, in the structure's order.", "The polarisation is averaged over about 0.1 eV.", "Without a U, r²SCAN can turn an insulating oxide or halide with moments into a metal.", "r²SCAN can give a metal moments that are too large, or that the real one lacks, and can choose the wrong order."], "caution": "Some of these results are doubtful; see the notes after them.", "values": {"magnetic_order": "ferrimagnetic", "kind_of_order_is_decided_in_this_method": false, "net_moment_μB_per_formula_unit": 0.0, "site_moments_μB": {"Ag": -0.3, "Cu": 0.7, "F1": -0.05, "F2": 0.05, "F4": -0.04}, "spin_polarisation_at_fermi_level_percent": 100, "whole_band_gap_of_the_insulating_spin_eV": 1.95, "list_of_orders": [{"order": "the ground state's order (spins opposed in none of the Ag–Ag pairs at 3.68 Å, all of the Ag–Cu pairs at 3.74 Å and none of the Ag–Ag pairs at 4.40 Å)", "energy_meV_per_magnetic_atom": 0}, {"order": "spins opposed in none of the Ag–Ag pairs at 3.68 Å, all of the Ag–Cu pairs at 3.74 Å and all of the Ag–Ag pairs at 4.40 Å", "energy_meV_per_magnetic_atom": 3.5}, {"order": "spins opposed in all of the Ag–Ag pairs at 3.68 Å, half of the Ag–Cu pairs at 3.74 Å and all of the Ag–Ag pairs at 4.40 Å", "energy_meV_per_magnetic_atom": 16.5}]}, "structure": {"cell": {"a": 4.09, "b": 5.287, "c": 8.056, "alpha": 88.76, "beta": 89.77, "gamma": 87.23}, "sites": [["Ag", "2i", 0.4669, 0.4899, 0.2727], ["La", "1a", 0, 0, 0], ["Cu", "1b", 0, 0, 0.5], ["F", "2i", 0.0407, 0.3531, 0.8143], ["F", "2i", 0.0481, 0.1367, 0.288], ["F", "2i", 0.3591, 0.7601, 0.4723], ["F", "2i", 0.4995, 0.7683, 0.9421]], "relaxed_in": "r²SCAN", "starting_structure": "a calculated one from the Alexandria database"}, "ground_state": {"method": "r²SCAN", "program": "dft", "energy_above_hull_meV_per_atom": 82}, "notes_on_the_results": {"notes": ["Another order lies about as low in the rougher runs, and the net moment is small, so the kind of order isn't decided.", "By their coarse meshes of k-points, the list's energies can be several meV off.", "This is the lowest state found from 15 collinear starts. The list's distances and energies, per Cu, are from rougher runs with fewer k-points, on the structure relaxed from parallel spins. Some spins of a parallel start turned over by themselves, so there is no relaxed parallel state to compare with. The list leaves out further states, from +17.7 up.", "The ground state's Fermi level lies about 0.2 eV below a gap of about 1.2 eV, with 1 hole between them for every 12 atoms. It is a half-metal, with its gap in the spin of the negative moments."]}}